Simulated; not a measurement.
{"formula": "Dy2Te4O11", "space_group": "C2/c", "property": "band gap under pressure", "method": {"name": "r²SCAN, from cells of slightly less and more volume with the shape and atoms relaxed, at 0 K", "program": "our DFT code", "known_error": "In our tests of r²SCAN on nine mostly stiff crystals without moments, the gap's dE/d ln V was on average 1.0 eV from the measured one and its dE/dP 7 meV per GPa, though a soft crystal's error per GPa can be many times that; none of those tests used our PAW files with 4f in the core."}, "notes": ["The slopes leave out spin–orbit coupling, which can change them.", "The remaining notes are on the crystal's structure and ground state.", "Dy is calculated as trivalent, with its 4f electrons held in the core, so their moment and levels are left out. Its PAW file is pslibrary's, regenerated with an added f projector that was set by agreement with VASP.", "The gap in r²SCAN is usually too narrow, but the 4f levels that are left out, above all Pr's and Tb's, can really lie inside a wide gap, and make the real one narrower still.", "The ground state's values with spin–orbit coupling are our DFT code's without it, plus the changes that VASP finds in r²SCAN, since our DFT code can't add it with our PAW files that hold 4f electrons in the core."], "caution": "Some of these results are doubtful; see the notes after them.", "values": {"gap_slope_with_pressure_meV_per_GPa": null, "gap_slope_with_log_volume_eV": null, "least_direct_gap_slope_with_log_volume_eV": null, "hydrostatic_bulk_modulus_GPa": 57.1}, "structure": {"cell": {"a": 12.385, "b": 5.123, "c": 16.126, "beta": 105.69}, "sites": [["Dy", "8f", 0.1184, 0.2481, 0.0364], ["Te", "8f", 0.121, 0.2208, 0.6983], ["Te", "8f", 0.1288, 0.2191, 0.3745], ["O", "4e", 0, 0.6516, 0.25], ["O", "8f", 0.0238, 0.082, 0.5955], ["O", "8f", 0.0704, 0.39, 0.4555], ["O", "8f", 0.1466, 0.4439, 0.1669], ["O", "8f", 0.208, 0.0454, 0.9465], ["O", "8f", 0.2465, 0.0636, 0.6259]], "relaxed_in": "r²SCAN", "starting_structure": "a measured one from the Crystallography Open Database"}, "ground_state": {"method": "r²SCAN", "program": "our DFT code", "energy_above_hull_meV_per_atom": 0, "band_gap_eV": 3.81, "band_gap_with_spin_orbit_eV": 3.78, "magnetic_order_without_4f_moments": "none"}, "notes_on_the_results": {"notes": ["With 2% less and more volume (steps of 0.02 in ln V), and the shape and atoms relaxed, the pressure changes by +1.25 and −1.04 GPa, which is a bulk modulus of 57.1 GPa. Each 1% of volume changes a by 0.18%, b by 0.21% and c by 0.48%, and the angles too.", "The r²SCAN gap changes by −22 meV when squeezed and by +13 meV when stretched. Those make no single slope. The squeezed side alone gives a dE/d ln V of 1.12 eV and the stretched side 0.65, and neither counts as a result.", "The least direct gap changes by −44 meV when squeezed and by +28 meV when stretched. Those make no single slope. The squeezed side alone gives a dE/d ln V of 2.22 eV and the stretched side 1.41, and neither counts as a result."]}, "run_times": {"this_property": ["Our DFT code, r²SCAN relaxation in a fixed cell, 7 runs (34 atoms, 108 k-points): from 45 s (4 steps) to 2.3 min (6 steps) on 16 vCPUs, summing to 11 min.", "Our DFT code, r²SCAN single point with band energies, 3 runs (34 atoms, 25 k-points, bands at 29 k-points): 10 to 13 s each on 16 vCPUs (AMD EPYC), summing to 35 s.", "Together these used 3.1 vCPU-hours."]}}